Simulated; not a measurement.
{"material": "amorphous Si₀.₆Hf₀.₄O₁.₄₅N₀.₃₆ on monolayer WS₂", "family": "amorphous insulators on monolayer channels", "design": {"channel": "WS2", "host": "Si", "guest": "Hf", "share": 0.4, "nitrogen": 0.2}, "what": "one periodic stack of amorphous Si₀.₆Hf₀.₄O₁.₄₅N₀.₃₆ and monolayer WS₂, with two interfaces", "formula": "Hf17W12H8N16O66S24Si26", "method": "A stack is periodic, with one perfect trigonal prismatic sheet of 12 formula units between the two faces of a film of the insulator. The film was melted and quenched alone by the learned potential PET-MAD, with every mass set to 25 u, and four hydrogens on each face, which extra anions balance (two H₂O in an oxide). Restraints kept it within 21 Å, the anions apart, and each hydrogen on an anion near its face. That potential, with D3's dispersion, laid the sheet on the film and set the stack's height. Then r²SCAN+rVV10 relaxed its atoms for up to about eight steps at Γ, and r²SCAN at one other k-point lined up the sheet and the film's middle by the potentials at their atoms. The insulator's edges are medians over 6 cells of the glass alone, which PET-MAD quenched and r²SCAN relaxed. They are from PBE0 with 1/ε∞ of exact exchange, in one snapshot of PET-MAD's zero-point and 300 K vibrations. The sheet is cut from the 2H crystal, as r²SCAN+rVV10 relaxes that. Its edges are the free sheet's in HSE06, each moved as spin–orbit coupling moves r²SCAN's. The code is our DFT code, but for the crystal, the spin–orbit shifts and the glass's ε∞, which are VASP's.", "check_against_measurements": {"summary": "This method failed its check, against 20 barriers for holes by photoemission on MoS₂ and WS₂ of one or more layers. A change of insulator was 1.31 eV off (root mean square), where 0.5 was allowed and predicting no change gives 1.28. The values were 1.0 eV off, and the worst, one each of TiO₂ and ZnO, 2.5 eV. Three changes of channel on silica were 0.95 eV off, against 0.57. Six conduction edges by internal photoemission were from 0.4 eV too low to 1.4 eV too high. These figures are from before hydrogen was tethered to the anions in the melt. The channel's gap, which the barrier for electrons subtracts, is unchecked, as are the density, the permittivity and the bonds.", "properties": {}}, "caveats": ["The barriers rest on the dipoles of the film's faces, which the potential and the assumed amount of hydrogen set, and the standard errors leave that out. The potential feels no long-range field, and nothing keeps a film unpolarised. So a stack's barriers are for the film's middle, between faces whose own can differ by 2 eV. An insulator that is grown on a sheet may meet it quite differently, and its screening of the sheet's gap isn't included.", "A stack has a gap if r²SCAN gives it over 0.3 eV at its one k-point. The others are averaged in, and the mean is unsound if they are the majority.", "By our own rule, a cell is partly crystallised if its cations' strongest Bragg peak is over half a perfect crystal's. Glassy ones have 0.15 to 0.4 of it, and some lie between.", "The hybrid's gaps of these glasses can miss those of real films by about 2 eV either way. Silica's is 9.9 eV against a measured 8.9 (Afanas'ev and Stesmans, 2000).", "The quick quench leaves defects in some films, such as molecules of water, or silicon with under four anions."], "against_photoemission": "This very pair wasn't compared. In the check's SiO₂ on monolayer WS₂, the barrier for holes is 0.97 eV above one group's measured value. In the check's SiO₂ on multilayer WS₂, the insulator's conduction edge over the channel's valence edge is 0.59 eV above one group's measured value, and the barrier for holes is 0.85 eV above one group's measured value. Nitrogen moves the valence edge, and this design may miss by another amount.", "this_stack": {"electron_barrier_ev": 0.697, "hole_barrier_ev": 3.516, "r2scan_gap_at_one_k_point_ev": 1.92}, "mean_of_all_stacks": {"electron_barrier_ev": 1.906, "hole_barrier_ev": 2.307, "percent_with_a_gap": 93.75}, "partly_crystallised": false, "strongest_bragg_peak_of_the_cations": 0.29, "closest_pair_across_without_hydrogen": {"atoms": "S–O", "angstrom": 2.95}, "hydrogens_on_no_anion": 0, "oxygens_with_two_or_more_hydrogens": 0, "silicons_with_under_four_anions": 0, "quench_ps": 13.8, "structure_from_learned_potential": {"lattice_angstrom": [[10.97, 0.0, 0.0], [-5.485, 9.5, 0.0], [0.0, 0.0, 25.791]], "sites_fractional": [["W", 0.1399, 0.6641, 0.0657], ["S", 0.8056, 0.3312, 0.0067], ["S", 0.8066, 0.3303, 0.1268], ["W", 0.3048, 0.9961, 0.0653], ["S", 0.9721, 0.6627, 0.0055], ["S", 0.9736, 0.6644, 0.1266], ["W", 0.1389, 0.1636, 0.0657], ["S", 0.8061, 0.8306, 0.0052], ["S", 0.805, 0.83, 0.1263], ["W", 0.3073, 0.497, 0.0652], ["S", 0.9723, 0.1638, 0.0052], ["S", 0.9726, 0.1652, 0.126], ["W", 0.4729, 0.8303, 0.0655], ["S", 0.1395, 0.4969, 0.005], ["S", 0.1418, 0.4975, 0.1255], ["W", 0.4718, 0.3294, 0.0659], ["S", 0.1383, 0.9969, 0.0051], ["S", 0.1383, 0.9968, 0.1265], ["W", 0.6396, 0.6633, 0.0657], ["S", 0.3062, 0.3295, 0.0049], ["S", 0.3055, 0.3305, 0.1261], ["W", 0.8061, 0.9973, 0.0659], ["S", 0.4738, 0.6639, 0.0048], ["S", 0.4733, 0.6637, 0.1258], ["W", 0.6386, 0.1635, 0.0661], ["S", 0.3063, 0.8299, 0.0048], ["S", 0.3063, 0.8309, 0.1258], ["W", 0.8059, 0.4971, 0.0667], ["S", 0.4726, 0.1635, 0.0052], ["S", 0.47, 0.1616, 0.1257], ["W", 0.972, 0.83, 0.0659], ["S", 0.6398, 0.496, 0.0057], ["S", 0.6382, 0.4962, 0.1268], ["W", 0.9729, 0.3305, 0.0657], ["S", 0.6402, 0.9983, 0.0052], ["S", 0.6388, 0.9972, 0.1262], ["Si", 0.4936, 0.8362, 0.2642], ["O", 0.6608, 0.9042, 0.784], ["O", 0.1639, 0.548, 0.5376], ["Si", 0.4008, 0.0715, 0.5343], ["O", 0.1941, 0.6876, 0.3146], ["O", 0.4604, 0.4569, 0.245], ["O", 0.817, 0.0552, 0.6305], ["O", 0.3109, 0.1433, 0.5486], ["Si", 0.4301, 0.5149, 0.7592], ["Si", 0.6681, 0.4571, 0.6033], ["O", 0.921, 0.9753, 0.4134], ["Hf", 0.7228, 0.6569, 0.7165], ["O", 0.2569, 0.5039, 0.293], ["O", 0.8244, 0.4537, 0.8385], ["N", 0.4281, 0.5573, 0.4137], ["Si", 0.6737, 0.1733, 0.4848], ["O", 0.1424, 0.2815, 0.8823], ["Si", 0.6591, 0.3598, 0.8555], ["O", 0.5297, 0.4583, 0.7311], ["O", 0.7382, 0.5732, 0.6484], ["O", 0.0846, 0.105, 0.3357], ["Hf", 0.066, 0.3455, 0.7417], ["Si", 0.6966, 0.901, 0.6475], ["Si", 0.2241, 0.7459, 0.7455], ["O", 0.6281, 0.8366, 0.5904], ["O", 0.3325, 0.925, 0.4972], ["O", 0.0871, 0.9595, 0.7173], ["Si", 0.5331, 0.8217, 0.7444], ["O", 0.0332, 0.827, 0.2864], ["Si", 0.7913, 0.0131, 0.2638], ["Hf", 0.7981, 0.895, 0.8322], ["Si", 0.0319, 0.84, 0.7622], ["Hf", 0.0886, 0.0188, 0.2706], ["O", 0.1081, 0.5791, 0.7301], ["Si", 0.1469, 0.1266, 0.715], ["N", 0.8946, 0.5098, 0.4926], ["N", 0.5485, 0.2071, 0.5062], ["O", 0.3172, 0.1886, 0.7219], ["Si", 0.79, 0.5823, 0.4876], ["O", 0.8869, 0.0135, 0.5085], ["O", 0.8019, 0.203, 0.5258], ["Hf", 0.9396, 0.5525, 0.6841], ["O", 0.6463, 0.255, 0.9013], ["O", 0.9216, 0.3164, 0.9058], ["O", 0.7592, 0.3932, 0.7157], ["O", 0.9513, 0.2275, 0.3764], ["O", 0.6649, 0.7419, 0.8806], ["O", 0.3341, 0.7607, 0.5992], ["N", 0.922, 0.6916, 0.7284], ["N", 0.0275, 0.2616, 0.5763], ["O", 0.6053, 0.2255, 0.3207], ["Hf", 0.4898, 0.843, 0.5478], ["Si", 0.9438, 0.1783, 0.5212], ["Hf", 0.4344, 0.9587, 0.6563], ["Hf", 0.9358, 0.4287, 0.5542], ["O", 0.4948, 0.373, 0.5998], ["Si", 0.6152, 0.148, 0.2663], ["O", 0.1538, 0.512, 0.414], ["O", 0.6105, 0.4701, 0.876], ["O", 0.4828, 0.7712, 0.3207], ["O", 0.3131, 0.3791, 0.5217], ["Hf", 0.581, 0.3952, 0.2737], ["O", 0.4379, 0.6704, 0.5051], ["N", 0.2754, 0.4944, 0.6262], ["O", 0.4707, 0.0163, 0.5799], ["N", 0.5711, 0.1582, 0.6815], ["O", 0.7679, 0.8297, 0.6798], ["Si", 0.8395, 0.8872, 0.464], ["Hf", 0.2344, 0.478, 0.4791], ["Si", 0.9871, 0.2503, 0.8643], ["N", 0.0532, 0.5522, 0.2373], ["N", 0.406, 0.784, 0.4215], ["N", 0.7687, 0.3746, 0.6111], ["Hf", 0.2614, 0.3235, 0.6016], ["Hf", 0.9351, 0.3826, 0.4076], ["Si", 0.6076, 0.5988, 0.8472], ["O", 0.5237, 0.6701, 0.7324], ["N", 0.7722, 0.5621, 0.264], ["O", 0.5583, 0.2686, 0.8073], ["N", 0.1129, 0.1912, 0.6594], ["O", 0.2836, 0.1301, 0.2467], ["Hf", 0.5574, 0.2424, 0.3942], ["O", 0.6708, 0.8119, 0.4525], ["O", 0.5933, 0.2503, 0.2275], ["Si", 0.4253, 0.9322, 0.4444], ["O", 0.6485, 0.8774, 0.2408], ["O", 0.4902, 0.9844, 0.2651], ["O", 0.9315, 0.0326, 0.2357], ["O", 0.4475, 0.5273, 0.8219], ["N", 0.9124, 0.2925, 0.6782], ["O", 0.8824, 0.0815, 0.8637], ["O", 0.0685, 0.1697, 0.7585], ["Hf", 0.5186, 0.2682, 0.7345], ["O", 0.3563, 0.7233, 0.2302], ["O", 0.7117, 0.6636, 0.7968], ["O", 0.156, 0.8106, 0.785], ["O", 0.4247, 0.0412, 0.4043], ["O", 0.0331, 0.2995, 0.4771], ["N", 0.7261, 0.2445, 0.4269], ["Si", 0.2169, 0.591, 0.6003], ["Si", 0.9421, 0.0796, 0.3642], ["N", 0.6401, 0.4974, 0.4512], ["O", 0.0601, 0.5727, 0.6168], ["Si", 0.9678, 0.1975, 0.6378], ["O", 0.272, 0.4448, 0.7436], ["O", 0.8086, 0.9893, 0.3254], ["Hf", 0.4878, 0.3569, 0.5112], ["O", 0.2586, 0.8384, 0.6926], ["O", 0.3765, 0.7759, 0.767], ["Hf", 0.3123, 0.6293, 0.3584], ["O", 0.4063, 0.2971, 0.4334], ["O", 0.763, 0.1472, 0.2593], ["N", 0.563, 0.8943, 0.6841], ["O", 0.5805, 0.9944, 0.4817], ["O", 0.5423, 0.4129, 0.3532], ["O", 0.8645, 0.7577, 0.4821], ["O", 0.9644, 0.8859, 0.8084], ["O", 0.911, 0.4952, 0.3558], ["Si", 0.5071, 0.4588, 0.409], ["Si", 0.7446, 0.2771, 0.669], ["Si", 0.5042, 0.7167, 0.4446], ["O", 0.9948, 0.3327, 0.8105], ["Si", 0.2138, 0.6064, 0.2614], ["O", 0.6929, 0.5301, 0.5449], ["Hf", 0.9692, 0.6234, 0.2938], ["H", 0.3834, 0.4683, 0.2581], ["H", 0.344, 0.1176, 0.2229], ["H", 0.7686, 0.64, 0.2437], ["H", 0.006, 0.4878, 0.207], ["H", 0.9294, 0.4019, 0.8916], ["H", 0.2241, 0.3577, 0.8663], ["H", 0.8518, 0.524, 0.8119], ["H", 0.7308, 0.2497, 0.9083]]}, "structure_after_r2scan": {"lattice_angstrom": [[10.97, 0.0, 0.0], [-5.485, 9.5, 0.0], [0.0, 0.0, 25.791]], "sites_fractional": [["W", 0.1377, 0.6876, 0.0639], ["S", 0.8036, 0.355, 0.0049], ["S", 0.8046, 0.354, 0.1257], ["W", 0.303, 0.02, 0.0642], ["S", 0.9699, 0.687, 0.0036], ["S", 0.9718, 0.6878, 0.1255], ["W", 0.137, 0.1874, 0.0644], ["S", 0.8049, 0.8551, 0.0034], ["S", 0.8032, 0.8529, 0.1252], ["W", 0.3055, 0.5207, 0.0631], ["S", 0.9702, 0.1864, 0.0037], ["S", 0.9708, 0.1882, 0.1253], ["W", 0.4706, 0.8539, 0.064], ["S", 0.1371, 0.5204, 0.0027], ["S", 0.1405, 0.521, 0.1234], ["W", 0.4701, 0.3537, 0.0643], ["S", 0.1363, 0.0204, 0.0035], ["S", 0.1365, 0.0203, 0.1256], ["W", 0.6379, 0.6874, 0.0638], ["S", 0.3039, 0.3527, 0.0028], ["S", 0.3039, 0.3548, 0.1249], ["W", 0.804, 0.0207, 0.0647], ["S", 0.472, 0.6883, 0.0026], ["S", 0.4715, 0.6867, 0.1241], ["W", 0.6365, 0.1874, 0.0648], ["S", 0.304, 0.8542, 0.0031], ["S", 0.3039, 0.8538, 0.125], ["W", 0.8041, 0.521, 0.0651], ["S", 0.4698, 0.1867, 0.0036], ["S", 0.4683, 0.1865, 0.1248], ["W", 0.9702, 0.8538, 0.0645], ["S", 0.638, 0.5202, 0.0036], ["S", 0.6366, 0.5206, 0.1254], ["W", 0.9709, 0.3538, 0.064], ["S", 0.638, 0.0218, 0.0036], ["S", 0.6363, 0.0204, 0.1254], ["Si", 0.5, 0.825, 0.2638], ["O", 0.6589, 0.8987, 0.7839], ["O", 0.161, 0.5414, 0.5389], ["Si", 0.4087, 0.0668, 0.5321], ["O", 0.1981, 0.6805, 0.3135], ["O", 0.4624, 0.4456, 0.2458], ["O", 0.8162, 0.051, 0.6307], ["O", 0.3158, 0.1367, 0.5439], ["Si", 0.4277, 0.5103, 0.7602], ["Si", 0.659, 0.4494, 0.6049], ["O", 0.9204, 0.9576, 0.4144], ["Hf", 0.7191, 0.6527, 0.7169], ["O", 0.2572, 0.4941, 0.2926], ["O", 0.8212, 0.4464, 0.8389], ["N", 0.4304, 0.5516, 0.4146], ["Si", 0.683, 0.1724, 0.4846], ["O", 0.1332, 0.265, 0.8822], ["Si", 0.6558, 0.3525, 0.8563], ["O", 0.5276, 0.4536, 0.7323], ["O", 0.7304, 0.5686, 0.6489], ["O", 0.0889, 0.0735, 0.3356], ["Hf", 0.0632, 0.3392, 0.7426], ["Si", 0.6943, 0.8966, 0.6475], ["Si", 0.2223, 0.7435, 0.7455], ["O", 0.6253, 0.8327, 0.5904], ["O", 0.3436, 0.9187, 0.4962], ["O", 0.0852, 0.9566, 0.7167], ["Si", 0.5306, 0.8172, 0.7442], ["O", 0.0357, 0.8136, 0.2796], ["Si", 0.7975, 0.0016, 0.2636], ["Hf", 0.7945, 0.8908, 0.8332], ["Si", 0.0295, 0.837, 0.7617], ["Hf", 0.0976, 0.0077, 0.2666], ["O", 0.1052, 0.5764, 0.7311], ["Si", 0.1445, 0.1236, 0.7161], ["N", 0.8897, 0.51, 0.5024], ["N", 0.5549, 0.2039, 0.5044], ["O", 0.3148, 0.1857, 0.7228], ["Si", 0.7838, 0.5766, 0.4918], ["O", 0.8876, 0.0097, 0.5089], ["O", 0.8056, 0.2, 0.5278], ["Hf", 0.9364, 0.548, 0.6852], ["O", 0.6411, 0.2425, 0.9001], ["O", 0.923, 0.3201, 0.9056], ["O", 0.7548, 0.3887, 0.7166], ["O", 0.9641, 0.2071, 0.3723], ["O", 0.6625, 0.7371, 0.8811], ["O", 0.3328, 0.7614, 0.5971], ["N", 0.9194, 0.6883, 0.728], ["N", 0.0301, 0.2571, 0.5772], ["O", 0.613, 0.2192, 0.3225], ["Hf", 0.4911, 0.8416, 0.5461], ["Si", 0.9469, 0.1748, 0.5221], ["Hf", 0.4318, 0.9537, 0.6553], ["Hf", 0.9329, 0.423, 0.5583], ["O", 0.4857, 0.3608, 0.6035], ["Si", 0.6211, 0.1363, 0.269], ["O", 0.1571, 0.507, 0.4149], ["O", 0.6092, 0.4649, 0.8764], ["O", 0.4892, 0.7531, 0.3192], ["O", 0.3125, 0.3755, 0.5242], ["Hf", 0.5778, 0.3775, 0.2734], ["O", 0.4301, 0.6672, 0.5039], ["N", 0.2811, 0.4996, 0.6267], ["O", 0.477, 0.0164, 0.5794], ["N", 0.5679, 0.1519, 0.6821], ["O", 0.7656, 0.8256, 0.6801], ["Si", 0.8384, 0.8799, 0.4663], ["Hf", 0.2337, 0.4727, 0.4806], ["Si", 0.9817, 0.2451, 0.8655], ["N", 0.0559, 0.54, 0.2363], ["N", 0.4154, 0.7849, 0.418], ["N", 0.7635, 0.3711, 0.6127], ["Hf", 0.2649, 0.3276, 0.6041], ["Hf", 0.9471, 0.3619, 0.4004], ["Si", 0.606, 0.5939, 0.848], ["O", 0.5206, 0.665, 0.7325], ["N", 0.7708, 0.543, 0.2633], ["O", 0.5546, 0.2638, 0.8078], ["N", 0.1126, 0.1927, 0.6614], ["O", 0.3, 0.125, 0.2502], ["Hf", 0.5734, 0.2477, 0.3957], ["O", 0.6696, 0.8047, 0.4556], ["O", 0.596, 0.233, 0.2288], ["Si", 0.4362, 0.9317, 0.4423], ["O", 0.6544, 0.8694, 0.2392], ["O", 0.4971, 0.9725, 0.27], ["O", 0.9402, 0.0281, 0.2355], ["O", 0.4468, 0.5261, 0.8226], ["N", 0.9092, 0.2887, 0.6781], ["O", 0.8742, 0.0769, 0.864], ["O", 0.0637, 0.1631, 0.7597], ["Hf", 0.5157, 0.2632, 0.7355], ["O", 0.3606, 0.7162, 0.2299], ["O", 0.7099, 0.6574, 0.7973], ["O", 0.1548, 0.81, 0.7844], ["O", 0.4377, 0.0471, 0.405], ["O", 0.0352, 0.2909, 0.4766], ["N", 0.7433, 0.2458, 0.4275], ["Si", 0.2172, 0.5922, 0.6005], ["Si", 0.9475, 0.0543, 0.3624], ["N", 0.6429, 0.4864, 0.4512], ["O", 0.061, 0.5709, 0.6192], ["Si", 0.9663, 0.1936, 0.6385], ["O", 0.2697, 0.4387, 0.744], ["O", 0.8122, 0.9666, 0.3245], ["Hf", 0.481, 0.3451, 0.5105], ["O", 0.2568, 0.8338, 0.6919], ["O", 0.3746, 0.7731, 0.7672], ["Hf", 0.3155, 0.622, 0.3566], ["O", 0.407, 0.293, 0.4338], ["O", 0.7697, 0.1365, 0.2635], ["N", 0.56, 0.8897, 0.6838], ["O", 0.5906, 0.9936, 0.4807], ["O", 0.5473, 0.4079, 0.3535], ["O", 0.8592, 0.7511, 0.4872], ["O", 0.9598, 0.882, 0.8073], ["O", 0.9165, 0.4774, 0.3522], ["Si", 0.5098, 0.4538, 0.409], ["Si", 0.7403, 0.2721, 0.6701], ["Si", 0.5042, 0.7118, 0.444], ["O", 0.9898, 0.3252, 0.8105], ["Si", 0.217, 0.5987, 0.2602], ["O", 0.6745, 0.5204, 0.5461], ["Hf", 0.9691, 0.6109, 0.291], ["H", 0.3826, 0.455, 0.2567], ["H", 0.3586, 0.114, 0.2249], ["H", 0.7669, 0.6227, 0.2441], ["H", 0.0086, 0.4736, 0.2065], ["H", 0.9247, 0.4, 0.8886], ["H", 0.2128, 0.3577, 0.8868], ["H", 0.8473, 0.5264, 0.8167], ["H", 0.7271, 0.2454, 0.9112]]}, "definitions": "The barrier for holes is the channel's valence edge less the insulator's, and that for electrons is the insulator's conduction edge less the channel's. By our own rule, the glass's valence edge passes over one filled level for every 20 anions, which in oxides usually puts it 0.2 to 0.7 eV under the highest, and with nitrogen can put it further. Its conduction edge passes over up to as many empty levels that are spread over fewer than ten atoms.", "run_times": ["r²SCAN and HSE06 on the channel in our DFT code, 2 runs (3 to 12 atoms): 22 to 28 s each on 16 vCPUs (AMD EPYC, Intel Xeon).", "melt, quench and vibrations of the glass with PET-MAD, 6 runs (113 atoms): 1,573 to 2,464 s each on 4 vCPUs (AMD EPYC, Intel Xeon).", "r²SCAN relaxation of the glass in our DFT code, 6 runs (113 atoms): 252 to 396 s each on 16 vCPUs (AMD EPYC).", "levels of the glass in our DFT code, once with HSE06 and twice with dielectric-dependent PBE0, 6 runs (113 atoms): 564 to 727 s each on 16 vCPUs (AMD EPYC, Intel Xeon).", "melt and quench of the film with PET-MAD, 16 runs (133 atoms): 2,089 to 2,672 s each on 4 vCPUs (AMD EPYC).", "relaxation of the sheet on the film with PET-MAD and D3, 16 runs (169 atoms): 329 to 897 s each on 4 vCPUs (AMD EPYC).", "r²SCAN+rVV10 relaxation of the stack in our DFT code, 16 runs (169 atoms): 70 to 171 s each on 16 vCPUs (AMD EPYC, Intel Xeon)."]}